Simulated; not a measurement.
{"formula": "La2NiP2", "space_group": "P6_3/mmc", "property": "optical response and colour of a metal", "method": {"name": "r²SCAN", "program": "dft", "known_error": "In our tests on 21 metals, its reflectance near 633 nm missed the measured one by 4 percentage points in the median, but by 19 to 28 in copper, TiN and AuAl₂, and in an earlier test by 38 in VN."}, "notes": ["The spectrum is that of independent particles, without local fields or spin–orbit coupling. The free electrons' damping isn't calculated, but taken as 0.1 eV. The transitions between bands are smeared by 0.1 eV, and their lifetimes, which would smooth peaks and dips, are left out.", "A reflectance is a flat surface's at normal incidence, and the colour is that of its mirror reflection in daylight. They and ε are means over polarisations. The film is free-standing and has that mean ε, and the sunlight is AM1.5G. The sphere is far smaller than the wavelength, and a value for a range is a mean over photon energy. The dip is the lowest clear local minimum from 390 to 750 nm, and its place is only rough.", "r²SCAN misplaces the f levels of La, so the transitions from or to them are unreliable.", "The lowest plasmon is taken as the first energy at which ε₁ rises through zero with an ε₂ under 2, or under 5 if that zero is sharp. The strongest peak of energy loss can lie far higher. Over 8 eV ε₁ often grazes zero, so the plasmon can be many eV wide, and another zero could have counted. Its energy hasn't been tested against measurement."], "structure": {"cell": {"a": 4.121, "c": 15.273}, "sites": [["La", "4f", "1/3", "2/3", 0.6178], ["Ni", "2b", 0, 0, 0.25], ["P", "2a", 0, 0, 0], ["P", "2c", "1/3", "2/3", 0.25]], "relaxed_in": "r²SCAN", "starting_structure": "a calculated one from the Alexandria database"}, "values": {"unscreened_plasma_energy_of_free_electrons_eV": 1.89, "least_unscreened_plasma_energy_over_polarisations_eV": 1.37, "polarisation_of_plasmon_and_onset": "across c", "lowest_plasmon_eV": 15.03, "interband_onset_eV": null, "reflectance_percent": {"450 nm": 33, "550 nm": 41, "633 nm": 45, "650 nm": 44}, "permittivity_at_633_nm": {"ε1": 9.7, "ε2": 16}, "dip_in_reflectance": {"wavelength_nm": 410, "reflectance_percent": 30}, "interband_ε2": {"0.5 eV": 4.0, "0.75 eV": 6.5, "1 eV": 17, "1.25 eV": 12, "1.5 eV": 12, "2 eV": 17, "3 eV": 7.4, "5 eV": 8.0}, "colour_CIELAB": {"L*": 70, "a*": 3, "b*": 10, "C*": 11}, "sunlight_absorbed_by_an_opaque_piece_percent": 60, "daylight_through_a_10_nm_film_percent": 35, "width_of_hyperbolic_range_eV": 0.0, "absorption_of_a_small_sphere_in_water_um2_per_um3": {"400 to 700 nm": 15, "700 to 1350 nm": 4.9}, "mean_interband_ε2_from_800_to_2500_nm": 11}, "ground_state": {"method": "r²SCAN", "program": "dft", "energy_above_hull_meV_per_atom": 30, "magnetic_order": "none"}, "notes_on_the_results": {"notes": ["The free electrons' plasma energy is 1.89 eV (2.1 across c and 1.4 along c). The plasmon is given for light polarised across c, where the crystal conducts best. That polarisation's ε₁ first rises through zero at 0.54 eV, but with an ε₂ of 7.3 that is too damped to count as a plasmon. The lowest zero that is sharp, or has little loss, is the plasmon at 15.03 eV.", "Up to 8 eV, the mean ε₂ of the transitions between bands has local peaks of 17 at 1.0 eV, 17 at 2.0 eV, 10 at 4.2 eV and 9.2 at 6.0 eV. For light polarised across c, the ε₂ of the transitions between bands is already over 1 at 0.3 eV, the lowest energy that is looked at, so no onset is given. A clear window, in which it stays under 1 just above the plasmon, is looked for only where the plasmon lies under 5 eV.", "The absorption of a small sphere of it in water has no strong, clear peak between 0.5 and 5 eV, but rises to 46 μm² per μm³ by 5 eV. The sphere's plasmon needs ε₁ near −3.5 and a small ε₂.", "From 0.3 eV, the lowest energy that is looked at, to 0.53 eV, ε₁ is negative for one polarisation and positive for another, and that is the widest of several such stretches. But to count as hyperbolic it has to be larger in size than ε₂ in both, and no such range is 0.05 eV wide. Within that stretch it comes nearest at 0.40 eV, where ε is −16 + 19i across c and 10 + 3.2i along c."]}, "run_times": {"this_property": ["r²SCAN single point with independent-particle optics (10 atoms, 363 k-points, 122 empty bands, k·p interpolation between the k-points): 26 min on 4 vCPUs (AMD EPYC)."]}}